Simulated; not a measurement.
{"formula": "Li3PO4", "space_group": "Pmn2_1", "property": "point defect", "of": {"defect": "Li vacancy", "site": ["Li", "2a", 0, 0.1581, 0]}, "method": {"name": "HSE06 supercell at one k-point, with the atoms held where r²SCAN left them after a search in PBEsol, and corrected for its size", "program": "VASP 6.6.1, with our DFT code for the band gap and the permittivities, and pydefect 0.10.1 for the correction", "known_error": "This sort of defect wasn't checked systematically, but donors' levels deeper than 0.1 eV were 0.3 eV from measured ones on average, and anion vacancies' 0.5 eV; it binds localised holes less deeply than our study in r²SCAN, by up to 2 eV in the widest gaps."}, "notes": ["The remaining notes are on the crystal's structure and ground state.", "The gap in r²SCAN is typically 20 to 30% too narrow, by our tests."], "caution": "Some of these results are doubtful; see the notes after them.", "structure": {"cell": {"a": 6.086, "b": 5.213, "c": 4.83}, "sites": [["Li", "2a", 0, 0.1581, 0], ["Li", "4b", 0.2473, 0.3272, 0.5009], ["P", "2a", 0, 0.8254, 0.509], ["O", "2a", 0, 0.1065, 0.4072], ["O", "2a", 0, 0.8198, 0.8285], ["O", "4b", 0.2082, 0.6865, 0.4026]], "relaxed_in": "r²SCAN", "starting_structure": "a measured one from the Crystallography Open Database"}, "values": {"host_band_gap_eV": 8.01, "stable_charges": [0, -1], "further_charges_may_be_stable": true, "transition_levels": [{"charges": "0/-1", "above_valence_band_eV": 0.93, "below_conduction_band_eV": 7.08}]}, "ground_state": {"method": "r²SCAN", "program": "our DFT code", "energy_above_hull_meV_per_atom": 0, "magnetic_order": "none"}, "notes_on_the_results": {"notes": ["Charges from +3 to −1 were calculated, in a supercell of 128 atoms whose images lie 11.4 Å apart. There, at one mean-value k-point, away from Γ, VASP relaxed 15 defect structures with PBEsol, and then, with r²SCAN, the best at each charge that the defect held. A relaxation stops, often at its first step in the second functional, once it is predicted to gain under 4 meV more in the first or 8 meV in the second, and that gain is counted. One that runs out of steps may have up to 50 meV left. The size correction (after Kumagai and Oba) uses a static permittivity of 5.0 to 5.7 by axis. Of two sites it is on the one that is lowest at a charge of −1, by 0.18 eV in PBEsol. Its other charges were started only there, and on another site its levels may differ.", "VASP then ran HSE06 on two of the defect's structures and on the perfect cell, with the atoms held. Those are the states that were stable in r²SCAN or might become so, and the hybrid hasn't tested any other charge. The valence-band top is the perfect cell's highest level, moved by r²SCAN's step from its k-point to the true top, and the gap of 8.0 eV is HSE06's by our DFT code.", "As the Fermi level rises through the gap, the defect's charge goes from 0 to −1. (0/−1) lies 0.93 eV above the valence-band top and 7.08 eV below the conduction-band bottom. No positive state was found to be stable in the gap (but no starting structure put a second hole into the first one's distortion).", "Counting from the valence-band top, the study from r²SCAN's energies, in the same gap, has (0/−1) at 2.13 eV. That study's energy at a charge of 0 isn't plain r²SCAN's, whose self-interaction tends to spread a carrier. The trapped hole's energy is taken from its orbital, as calculated in the same structure without that carrier.", "At a charge of −1, its 4 nearest O (at first 1.95 to 2.01 Å away) move about 0.2 Å outwards. At a charge of 0, with one unpaired electron and 64% of the atoms' spin on one O, its 4 nearest O (at first 1.95 to 2.01 Å away) move about 0.15 Å outwards.", "With self-interaction taken out, the study in r²SCAN traps a hole 2.13 eV from the valence-band top, at a charge of 0. Methods can differ by half an eV or more on such a carrier, even on one structure.", "HSE06 often makes so wide a gap too narrow, by a few tenths of an eV or, in the widest, by over 2 eV, so levels may lie further from one edge or both than is given, and one just inside the true gap may be missed."]}, "run_times": {"this_property": ["Our DFT code, r²SCAN single point (16 atoms, 72 k-points): 5 s on 4 vCPUs (AMD EPYC 9R45).", "Our DFT code, HSE06 single point with band energies (16 atoms, 36 k-points, bands at 4 k-points): 35 s on 16 vCPUs (AMD EPYC).", "Our DFT code, r²SCAN single point with band energies (16 atoms, 108 k-points, bands at 4 k-points): 9 s on 4 vCPUs (AMD EPYC).", "Our DFT code, r²SCAN DFPT Γ-point phonons, permittivity and Born charges with their ground state (16 atoms, 72 k-points, further k-points of its own for the field's response): 23 s on 16 vCPUs (AMD EPYC).", "pydefect, finite-size charge corrections, 23 runs: 2 to 3 s each on 4 vCPUs, summing to 50 s.", "Its runs, timed or not, include those on the perfect crystal, and the semilocal search for the defect's structures."]}}